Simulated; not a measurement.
{"fragment": "chain-C6", "formula": "C6", "abbreviations": {"chain-C6": "a chain of bare carbon atoms, C6"}, "face": "Al₃Sc(111)", "about": "Part of a survey of atoms and small clusters of C, B, Si and P, some with N or O, which a precursor or co-reactant might leave in the thermal atomic layer deposition of Al3Sc on itself. The slab was cut from the crystal at rev-vdW-DF2's lattice (a = 4.094 Å), and is 7.3 Å thick, with its lowest 50% of atoms held and Al and Sc outermost. In rev-vdW-DF2 it had the lowest surface energy of 9 endings of 5 low-index faces that aren't polar, each in its smallest cell, at chemical potentials midway between those of the film's equilibria with its two neighbouring solids. In rev-vdW-DF2's tests of this slab with Cl, CO and an adatom, a finer k-mesh than the energies' moved an energy of adsorption by up to 0.03 eV (2.3%), a wider cell (where the site was the same) by 0.04 eV (2.8%), and more held layers by 0.11 eV (7.6%), where the percentages are of those energies' mean size.", "method": "Plane-wave PAW DFT. rev-vdW-DF2 made the structures and vibrations, from starts that learned potentials proposed, and r²SCAN+rVV10, optB88-vdW and RPBE are single points on those structures. optB88-vdW is close kin to rev-vdW-DF2, so their agreement shows little, and RPBE has no dispersion, so it binds large fragments too weakly. A star marks what is adsorbed. Each fragment is alone in its cell on a clean face, where a film that grows is crowded and rough. Energies are electronic, with no zero-point energy unless they say so. The slab is Al48Sc16, with its lowest 32 atoms held, in a cell of 1.16 nm² by 22.5 Å, with a dipole correction. Its k-mesh is 2×2 shifted for structures and 3×3 shifted for energies, which are extrapolated from a Gaussian smearing of 0.2 eV. Each energy had a search for lower electronic states. rev-vdW-DF2's also tested for a magnet, and the other methods have spin only where it found one. Free molecules and solids were relaxed in rev-vdW-DF2 too, in cells and meshes of their own, and each method has one cutoff for them and the slab. Atoms count as bonded within 1.22 times the sum of their covalent radii plus 0.1 Å, and hollows of different stacking aren't told apart. Wavenumbers are with the slab held still, so by the reduced mass the stretch of a bond to one of its atoms is too low, by up to about half where that atom is much the lighter.", "search": "The learned potential PET-MAD relaxed 112 starts, which were made by docking it at random sites. It then tried 96 changes to the lowest. Another learned potential relaxed 144 more starts. DFT relaxed 5 of the proposed structures.", "known_errors": ["Against 9 binding energies of H, O and small molecules on Ru, Rh and Ir, derived from measurements, the mean absolute error was 0.33 eV (29% of the mean size) in rev-vdW-DF2, 0.49 (43%) in r²SCAN+rVV10, 0.33 (29%) in optB88-vdW and 0.29 (25%) in RPBE. In rev-vdW-DF2, all of them were too strong. RPBE's error is mostly that of NH₃ and two alkanes, which it binds too weakly or not at all. In rev-vdW-DF2, 7 differences between them of over 0.2 eV (0.61 on average) were 25% off, and 100% had the right sign. So rev-vdW-DF2 missed our pass mark (0.2 eV and 25%, with differences under 50% off and 85% right in sign). Trends between faces are barely tested. No measured case had a halogen, a precursor or a large ligand, or was on Mo or a compound.", "No measured case had B, Si, P, a bare cluster or a C–C scission, and the error in an energy of formation grows with each atom.", "A random 75 early fragments were searched again, about three times as hard and from another seed. In rev-vdW-DF2 that found a state over 0.1 eV lower (3% of a mean formation energy) in 6 of them, by at most 0.8 eV. The larger ones among them had had about 50 to 65 starts on PET-MAD, where later ones have 112."], "first_starts_that_became_something_else_on_PET-MAD": {"cyclo[C(C)CCCC]*": 4, "cyclo[C(CC)CCC]*": 1, "ring-C6*": 1}, "formation_energy_eV": {"reaction": "6 CH4(g) → chain-C6* + 12 H2(g)", "rev-vdW-DF2": 10.13, "r²SCAN+rVV10": 11.26, "optB88-vdW": 9.9, "RPBE": 11.81, "range": "1.91 eV, 18% of their mean size (1.36 eV without RPBE)", "signs": "agree"}, "formation_energy_per_atom_eV": {"rev-vdW-DF2": 1.69, "r²SCAN+rVV10": 1.88, "optB88-vdW": 1.65, "RPBE": 1.97}, "in_rev-vdW-DF2": {"bonded": "C to 2 Al and 1 Sc (×2); C to 1 Sc (×2); C to 1 Al and 1 Sc; C to 1 Al", "bonds_to_the_slab_Å": {"C1–Al(s)": [2.0, 2.0], "C1–Sc(s)": [2.33], "C2–Sc(s)": [2.21], "C3–Sc(s)": [2.31], "C4–Al(s)": [2.18], "C4–Sc(s)": [2.49], "C5–Al(s)": [2.24], "C6–Al(s)": [2.11, 2.13], "C6–Sc(s)": [2.25]}, "own_bonds_Å": {"C1–C2": 1.36, "C2–C3": 1.27, "C3–C4": 1.38, "C4–C5": 1.37, "C5–C6": 1.3}, "bader_charge_e": -3.95, "bader_charges_e": {"C1": -1.4, "C2": -0.31, "C3": -0.2, "C4": -0.54, "C5": -0.44, "C6": -1.07}, "work_function_eV": {"clean": 4.43, "with_it": 4.7}, "d_band_centre_of_the_bonded_atoms_when_clean_eV": 1.95, "largest_move_of_a_slab_atom_Å": 0.31, "wavenumbers_cm-1": "156 235 266 285 305 353 362 375 411 482 514 519 582 792 1145 1422 1677 1873", "poses_and_their_eV_above_it_on_the_structures_mesh": [["C to 2 Al and 1 Sc (×2); C to 1 Sc (×2); C to 1 Al and 1 Sc; C to 1 Al", 0.0], ["C to 2 Al and 1 Sc (×2); C to 1 Al and 1 Sc (×4)", 0.01], ["C to 2 Al and 1 Sc (×2); C to 1 Al; C to 1 Al and 1 Sc; C to 1 Sc (×2)", 0.07], ["C to 2 Al and 1 Sc (×2); C to 1 Al; C to 1 Al and 1 Sc; C to 1 Sc (×2)", 0.11], ["C to 2 Al and 1 Sc (×2); C to 1 Al and 1 Sc (×4)", 0.13]], "structure_Å": "C1 0.00 0.00 1.23; C2 -1.04 0.48 1.95; C3 -2.14 1.09 2.14; C4 -3.24 1.75 1.63; C5 -3.74 3.03 1.71; C6 -4.31 4.08 1.20; Sc(s) -1.61 1.04 -0.11; Al(s) 1.44 0.95 0.22; Al(s) -0.06 -1.64 0.08; Al(s) -4.52 0.91 0.08; Al(s) -2.83 3.64 -0.25; Sc(s) -4.43 5.93 -0.08; Al(s) -5.98 3.47 0.03"}, "run_times": ["a search for a fragment's poses with the learned potential PET-MAD (70 atoms): 701 s on 16 vCPUs (Intel Xeon).", "relaxations with a learned potential, and not DFT (70 atoms): 21 s on one shared H100.", "rev-vdW-DF2 relaxation of a slab, 6 runs (64 to 70 atoms): 17 to 220 s each on 16 vCPUs (AMD EPYC, Intel Xeon).", "rev-vdW-DF2 single point on a slab, with a search for lower electronic states, 4 runs (64 to 70 atoms): 12 to 269 s each on 16 vCPUs (AMD EPYC, Intel Xeon).", "r²SCAN+rVV10 single point on a slab, with a search for lower electronic states, 2 runs (64 to 70 atoms): 63 to 69 s each on 16 vCPUs (AMD EPYC).", "optB88-vdW single point on a slab, with a search for lower electronic states, 2 runs (64 to 70 atoms): 29 to 51 s each on 16 vCPUs (AMD EPYC, Intel Xeon).", "RPBE single point on a slab, with a search for lower electronic states, 2 runs (64 to 70 atoms): 17 to 25 s each on 16 vCPUs (AMD EPYC).", "rev-vdW-DF2 force constants of an adsorbate by finite differences in the DFT code (70 atoms): 289 s on 16 vCPUs (AMD EPYC)."]}